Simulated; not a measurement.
{"formula": "BiGaO3", "space_group": "Pcca", "property": "thermal expansion", "method": {"name": "the quasi-harmonic approximation to first order (Grüneisen's relation), by finite displacements in r²SCAN", "program": "The DFT code for the forces and stresses, with our own scripts for the phonons and their sums", "known_error": "In our test of r²SCAN on 31 insulators without moments, mostly simple and all bonded in three dimensions, which left out unsettled results, the mean coefficient near 300 K was typically 9% from the measured one, and nine in ten were within 20%."}, "notes": ["Wavevectors q are in the reciprocal axes of the conventional cell.", "The vibrations are calculated without spin–orbit coupling, which can shift them with such heavy atoms.", "The remaining notes are on the crystal's structure and ground state.", "The measured crystal that matches it was made under high pressure, and may be only metastable at normal pressure.", "With spin–orbit coupling a gap in r²SCAN is usually too narrow, so it needn't be nearer the real one than the gap without."], "caution": "Some of these results are doubtful; see the notes after them.", "values": {"mean_linear_expansion_at_300_K_1e-6_per_K": null}, "structure": {"cell": {"a": 5.433, "b": 5.14, "c": 9.969}, "sites": [["Bi", "4d", 0.25, 0, 0.1106], ["Ga", "4e", 0.25, 0.5, 0.3573], ["O", "4c", 0, 0.3624, 0.25], ["O", "8f", 0.0973, 0.2311, 0.9479]], "relaxed_in": "r²SCAN", "starting_structure": "a measured one from the Crystallography Open Database"}, "ground_state": {"method": "r²SCAN", "program": "dft", "energy_above_hull_meV_per_atom": 16, "magnetic_order": "none"}, "notes_on_the_results": {"notes": ["The expansion isn't settled, since its modes vary too much over the zone: a set of wavevectors and a finer one give mean linear coefficients of 7.9 and 5.6 × 10⁻⁶/K, and differ by up to 24.3 along an axis. Also, its modes vary so much over the zone that these wavevectors don't stand for them, to judge by the learned potentials PET-OMAD and PET-MAD, on structures that the potentials relaxed and DFT didn't. The numbers that follow may be far off, and aren't counted as results. The phonons are frozen waves at 3 special wavevectors, in supercells of up to 80 atoms, with the crystal pulled and pushed by up to 0.8%. As a check, a set that samples the zone more coarsely (4 special wavevectors, in supercells of up to 40 atoms) gives a mean coefficient of 7.9 × 10⁻⁶/K and a mean Grüneisen parameter of 0.87, both at 300 K. Along an axis the two sets' coefficients differ by up to 24.3 × 10⁻⁶/K. Both sets were chosen from the lattice alone, since none of the learned potentials could guide the choice.", "At 300 K the mean linear coefficient is 5.6 × 10⁻⁶/K: 3.8 along a, 3.7 along b and 9.3 along c. The mean coefficient is 4.5 at 200 K, 6.2 at 400 K, 6.5 at 500 K, 6.9 at 700 K, 7.1 at 1000 K and 7.2 at 1300 K, and averages 6.7 from 300 to 1000 K. The modes and the stiffness are kept as at 0 K, so above 300 K a real crystal's coefficient usually rises further than these do. At 100 K these wavevectors give 2.6, which may be far off, since they stand poorly for the lowest modes.", "At 300 K the coefficient is the mean Grüneisen parameter, 0.62, times the heat capacity, 2.37 J/(K cm³), over three times the bulk modulus, 86.9 GPa by Reuss's bound, all at the volume that zero-point motion gives at 0 K. The first two multiply to the thermal pressure coefficient, by which the pressure rises at fixed volume: 1.46 MPa/K. The full quasi-harmonic approximation, which lets the crystal soften as it swells and here, as a simplification, takes each frequency as a straight line in the strain, gives 5.7 × 10⁻⁶/K, and in insulators tends to overshoot.", "The lowest third of the modes, at 105 cm⁻¹ on average and with 52% of their kinetic energy on Bi, have a Grüneisen parameter of 0.57, and add 2.1 × 10⁻⁶/K to the mean coefficient. For the middle third (269 cm⁻¹, 61% on O) those are 0.51 and 1.7, and for the highest (575 cm⁻¹, 93% on O) 0.85 and 1.8. In the coarser set of wavevectors the parameters differ from these by up to 0.66, and the frequencies by up to 1%. Modes with a negative Grüneisen parameter cancel 3% of what the rest adds. In the coarser set that share is 5%.", "If the cell were held, the thermal pressure would grow by 1.36 along a, 1.73 along b and 1.47 along c, in MPa/K. The compliances that turn that into strain, at the volume of 0 K, are S₁₁ = 6.97, S₂₂ = 8.74, S₃₃ = 14.4, S₁₂ = −2.13, S₁₃ = −1.40 and S₂₃ = −5.76 per TPa.", "Zero-point motion changes the static crystal's volume by +0.55%, and warming to 300 K by a further +0.30%, which makes 14.04 Å³ per atom. That takes the bulk modulus from the static crystal's 88.9 GPa to 85.7. The heat capacity at 300 K is 19.9 J/(K·mol of atoms) at constant volume, and 20.0 at constant pressure.", "The calculated modes' frequencies follow, in cm⁻¹ at the volume of 0 K, with each one's Grüneisen parameter under an even pressure in brackets. At q = (1/4, 0, 1/4), which stands for 25.0% of the zone: 38 (0.30), 42 (−0.57), 47 (0.59), 49 (0.14), 61 (1.13), 62 (1.53), 72 (1.37), 76 (1.91), 104 (0.15), 106 (−0.07), 112 (0.69), 115 (0.67), 118 (−0.54), 122 (−0.20), 130 (0.37), 140 (0.27), 150 (−0.20), 152 (−0.18), 173 (0.40), 178 (0.32), 180 (1.11), 188 (0.75), 206 (0.50), 219 (0.38), 225 (0.37), 226 (0.56), 235 (0.32), 241 (0.63), 249 (0.18), 255 (0.01), 263 (0.93), 267 (0.20), 268 (0.77), 282 (0.38), 295 (0.48), 297 (0.46), 361 (0.97), 377 (0.85), 385 (0.57), 388 (0.81), 413 (0.92), 413 (1.01), 421 (0.92), 436 (0.98), 448 (0.68), 481 (0.56), 522 (0.78), 523 (0.86), 590 (1.03), 594 (1.01), 604 (0.84), 616 (0.84), 644 (1.18), 648 (0.95), 651 (1.01), 660 (0.88), 704 (0.56), 709 (0.61), 724 (0.56), 730 (0.57). At q = (1/4, 1/4, 1/4), which stands for 50.0% of the zone: 45 (0.76), 49 (0.60), 54 (1.15), 57 (0.98), 66 (1.46), 69 (1.52), 75 (0.96), 82 (1.01), 92 (−0.23), 101 (0.47), 114 (0.74), 119 (0.47), 120 (0.46), 123 (0.23), 133 (−0.53), 142 (0.43), 157 (0.14), 159 (0.32), 165 (0.23), 173 (0.42), 182 (0.51), 189 (0.04), 200 (0.66), 215 (0.48), 224 (0.50), 228 (0.30), 237 (0.63), 243 (0.59), 244 (0.37), 248 (−0.01), 258 (0.70), 269 (0.24), 277 (0.55), 285 (0.33), 297 (0.69), 308 (0.62), 351 (0.75), 360 (0.69), 370 (0.89), 386 (0.77), 407 (0.90), 417 (1.04), 421 (0.95), 427 (0.90), 441 (0.79), 470 (0.70), 511 (0.79), 517 (0.91), 588 (0.92), 599 (0.97), 614 (0.88), 614 (0.99), 640 (0.88), 647 (1.11), 656 (0.82), 674 (0.91), 696 (0.63), 704 (0.67), 725 (0.57), 728 (0.57). At q = (1/4, 1/2, 1/4), which stands for 25.0% of the zone: 52 (1.86), 55 (1.35), 59 (1.45), 59 (0.58), 66 (2.05), 73 (1.00), 78 (0.73), 89 (−0.01), 105 (0.31), 107 (0.77), 112 (0.38), 118 (0.89), 121 (0.38), 125 (0.34), 129 (1.00), 132 (−0.09), 160 (0.66), 161 (0.25), 165 (−0.26), 173 (0.52), 177 (0.31), 186 (−0.02), 201 (−0.26), 215 (0.38), 215 (0.59), 227 (0.10), 235 (0.78), 241 (0.95), 248 (0.78), 253 (−0.01), 259 (0.26), 265 (0.15), 280 (0.62), 293 (0.37), 301 (0.71), 313 (0.69), 344 (0.75), 353 (0.85), 354 (0.87), 376 (0.86), 396 (0.69), 421 (0.83), 422 (1.09), 429 (1.04), 443 (0.75), 461 (0.75), 502 (0.82), 510 (0.96), 589 (0.91), 599 (0.96), 610 (1.06), 615 (0.86), 640 (0.91), 642 (0.84), 669 (0.90), 681 (0.88), 690 (0.74), 698 (0.67), 726 (0.59), 726 (0.56).", "In DFT the crystal has no imaginary mode at the wavevectors that were calculated for these numbers, at the volume that it has at rest. It is stable throughout the zone in the learned potentials PET-OMAD, PET-MAD and PET-OMat, on structures that the potentials relaxed and DFT didn't. Left out are defects, melting and other changes of phase, and any anharmonicity beyond the modes' shift with strain.", "In its harmonic spectrum, by frozen waves, a mode at Γ or on the zone's boundary is too soft, beside the calculation's noise, to be sure of its frequency or that it's real.", "The remaining notes are on the crystal's structure and ground state.", "Only estimates put some other structures of this formula higher, so one may still be lower. They rest partly on a stored DFT result in the DFT code's r²SCAN+rVV10, shifted by a fit to the scale of the DFT code's r²SCAN, and partly on a structure that a learned potential relaxed, and DFT didn't.", "Without spin–orbit coupling, a wide gap in r²SCAN of an oxide of Bi is typically within about 10% of the measured edge of absorption."]}, "run_times": {"this_property": ["The learned potential PET-OMAD, relaxation, and quasi-harmonic phonons in supercells (20-atom unit cell): 4.9 min on 4 vCPUs (AMD EPYC).", "The learned potential PET-MAD, relaxation, and quasi-harmonic phonons in supercells (20-atom unit cell): 5.7 min on 4 vCPUs (AMD EPYC).", "The learned potential PET-OMat, relaxation, and quasi-harmonic phonons in supercells (20-atom unit cell): 4.0 min on 4 vCPUs (AMD EPYC).", "r²SCAN single point, 28 runs (20 atoms, 72 k-points): 13 to 25 s each on 4 vCPUs (AMD EPYC), summing to 8.0 min.", "r²SCAN single point, 564 runs: from 21 s (40 atoms, 36 k-points) to 2.7 min (80 atoms, 3×3×3 k-mesh) on 16 vCPUs (AMD EPYC), summing to 13 h.", "Together these used 211 vCPU-hours."]}}